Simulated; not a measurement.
{"series": "The ions of Hf(NH2)₃₋ₙ(NMe2)ₙ, in the gas", "what_changes": "the number of NH2 ligands that NMe2 replaces, n", "about": "These values are gathered from the members' own records, and the series may have further members that aren't given here. A pair of members is compared in the methods that have both. The methods disagree on it if two put it in opposite orders, each by more than any stated margin, and it's otherwise too close to tell if one is within that margin. Signs are counted likewise. A percentage is null where the mean size is within the margin. Agreement between methods doesn't show that they're right.", "quantities": [{"quantity": "the vertical ionisation energy, in eV", "methods_and_checks": ["Single points in PySCF, in a triple-zeta basis with diffuse functions (quadruple zeta for CCSD(T)), on ωB97X-D3(BJ) structures, with a shared spin–orbit shift and, unless the value is vertical, zero-point energy. A member may never have been made. The check that follows covers only the members that are marked as within it. On 24 measured vertical ionisation energies of transition metals' compounds (d⁰ and d¹⁰ halides and oxides, metallocenes and two carbonyls), ωB97M-V is off by a mean of 0.22 eV (2.3%), which passes the limit of 5% that was set beforehand, as do its trends."], "members": [{"member": "Hf(NH2)3", "ωB97M-V": 5.91, "PBE0-D3(BJ)": 5.97, "r²SCAN-D4": 6.02, "B2GP-PLYP-D3(BJ)": 5.9, "CCSD(T)": 5.95}, {"member": "Hf(NH2)2(NMe2)", "ωB97M-V": 5.72, "PBE0-D3(BJ)": 5.76, "r²SCAN-D4": 5.82, "B2GP-PLYP-D3(BJ)": 5.68, "CCSD(T)": 5.73}, {"member": "Hf(NH2)(NMe2)2", "ωB97M-V": 5.56, "PBE0-D3(BJ)": 5.59, "r²SCAN-D4": 5.66, "B2GP-PLYP-D3(BJ)": 5.51}, {"member": "Hf(NMe2)3", "ωB97M-V": 5.41, "PBE0-D3(BJ)": 5.42, "r²SCAN-D4": 5.45, "B2GP-PLYP-D3(BJ)": 5.33}], "agreement": {"margin": 0.05, "all methods": {"on_each_member's_sign": {"agree": 4, "disagree": 0}, "on_each_pair's_order": {"agree": 6, "disagree": 0}}, "PBE0-D3(BJ) against ωB97M-V": {"on_each_member's_sign": {"agree": 4, "disagree": 0}, "on_each_pair's_order": {"agree": 6, "disagree": 0}, "mean_difference": 0.035, "mean_absolute_difference_as_percent_of_the_mean_size": 0.6, "mean_absolute_difference_in_changes_between_members_as_percent_of_their_mean_size": 9.6}, "r²SCAN-D4 against ωB97M-V": {"on_each_member's_sign": {"agree": 4, "disagree": 0}, "on_each_pair's_order": {"agree": 6, "disagree": 0}, "mean_difference": 0.0875, "mean_absolute_difference_as_percent_of_the_mean_size": 1.5, "mean_absolute_difference_in_changes_between_members_as_percent_of_their_mean_size": 12.7}, "B2GP-PLYP-D3(BJ) against ωB97M-V": {"on_each_member's_sign": {"agree": 4, "disagree": 0}, "on_each_pair's_order": {"agree": 6, "disagree": 0}, "mean_difference": -0.045, "mean_absolute_difference_as_percent_of_the_mean_size": 0.8, "mean_absolute_difference_in_changes_between_members_as_percent_of_their_mean_size": 13.3}, "CCSD(T) against ωB97M-V": {"on_each_member's_sign": {"agree": 2, "disagree": 0}, "on_each_pair's_order": {"agree": 1, "disagree": 0}, "mean_difference": 0.025, "mean_absolute_difference_as_percent_of_the_mean_size": 0.4, "mean_absolute_difference_in_changes_between_members_as_percent_of_their_mean_size": 15.8}}}, {"quantity": "the adiabatic ionisation energy, in eV", "methods_and_checks": ["Single points in PySCF, in a triple-zeta basis with diffuse functions (quadruple zeta for CCSD(T)), on ωB97X-D3(BJ) structures, with a shared spin–orbit shift and, unless the value is vertical, zero-point energy. A member may never have been made. Each ion has the lowest form that any start reached. Other isomers weren't searched for, and may lie lower. The check that follows covers only the members that are marked as within it. On 23 measured adiabatic ionisation energies of transition metals' compounds (small oxides, carbonyls, Cp compounds and three monofluorides), ωB97M-V is off by a mean of 0.22 eV (2.9%), which passes the limit of 5% that was set beforehand, as do its trends."], "members": [{"member": "Hf(NH2)3", "ωB97M-V": 5.76, "PBE0-D3(BJ)": 5.79, "r²SCAN-D4": 5.83, "B2GP-PLYP-D3(BJ)": 5.78, "CCSD(T)": 5.86}, {"member": "Hf(NH2)2(NMe2)", "ωB97M-V": 5.57, "PBE0-D3(BJ)": 5.59, "r²SCAN-D4": 5.64, "B2GP-PLYP-D3(BJ)": 5.55, "CCSD(T)": 5.64}, {"member": "Hf(NH2)(NMe2)2", "ωB97M-V": 5.41, "PBE0-D3(BJ)": 5.43, "r²SCAN-D4": 5.47, "B2GP-PLYP-D3(BJ)": 5.37}, {"member": "Hf(NMe2)3", "ωB97M-V": 5.23, "PBE0-D3(BJ)": 5.24, "r²SCAN-D4": 5.25, "B2GP-PLYP-D3(BJ)": 5.17}], "agreement": {"margin": 0.05, "all methods": {"on_each_member's_sign": {"agree": 4, "disagree": 0}, "on_each_pair's_order": {"agree": 6, "disagree": 0}}, "PBE0-D3(BJ) against ωB97M-V": {"on_each_member's_sign": {"agree": 4, "disagree": 0}, "on_each_pair's_order": {"agree": 6, "disagree": 0}, "mean_difference": 0.02, "mean_absolute_difference_as_percent_of_the_mean_size": 0.4, "mean_absolute_difference_in_changes_between_members_as_percent_of_their_mean_size": 3.4}, "r²SCAN-D4 against ωB97M-V": {"on_each_member's_sign": {"agree": 4, "disagree": 0}, "on_each_pair's_order": {"agree": 6, "disagree": 0}, "mean_difference": 0.055, "mean_absolute_difference_as_percent_of_the_mean_size": 1.0, "mean_absolute_difference_in_changes_between_members_as_percent_of_their_mean_size": 9.1}, "B2GP-PLYP-D3(BJ) against ωB97M-V": {"on_each_member's_sign": {"agree": 4, "disagree": 0}, "on_each_pair's_order": {"agree": 6, "disagree": 0}, "mean_difference": -0.025, "mean_absolute_difference_as_percent_of_the_mean_size": 0.6, "mean_absolute_difference_in_changes_between_members_as_percent_of_their_mean_size": 14.9}, "CCSD(T) against ωB97M-V": {"on_each_member's_sign": {"agree": 2, "disagree": 0}, "on_each_pair's_order": {"agree": 1, "disagree": 0}, "mean_difference": 0.085, "mean_absolute_difference_as_percent_of_the_mean_size": 1.5, "mean_absolute_difference_in_changes_between_members_as_percent_of_their_mean_size": 15.8}}}, {"quantity": "the adiabatic electron affinity, in eV", "methods_and_checks": ["Single points in PySCF, in a triple-zeta basis with diffuse functions (quadruple zeta for CCSD(T)), on ωB97X-D3(BJ) structures, with a shared spin–orbit shift and, unless the value is vertical, zero-point energy. A member may never have been made. Each ion has the lowest form that any start reached. Other isomers weren't searched for, and may lie lower. The check that follows covers only the members that are marked as within it. On 36 measured adiabatic electron affinities of transition metals' compounds (mostly oxides and carbonyls, with only two halides), ωB97M-V is off by a mean of 0.20 eV (9.8%), which passes the limit of 12% that was set beforehand, as do its trends."], "members": [{"member": "Hf(NH2)3", "ωB97M-V": 0.2, "PBE0-D3(BJ)": 0.15, "r²SCAN-D4": 0.08, "B2GP-PLYP-D3(BJ)": 0.32, "CCSD(T)": 0.42}, {"member": "Hf(NH2)2(NMe2)", "ωB97M-V": 0.21, "PBE0-D3(BJ)": 0.15, "r²SCAN-D4": 0.1, "B2GP-PLYP-D3(BJ)": 0.3, "CCSD(T)": 0.41}, {"member": "Hf(NH2)(NMe2)2", "ωB97M-V": 0.17, "PBE0-D3(BJ)": 0.1, "r²SCAN-D4": 0.06, "B2GP-PLYP-D3(BJ)": 0.25}, {"member": "Hf(NMe2)3", "note": "Hf(NMe2)3⁻ holds its electron so weakly that more diffuse functions might bind it markedly more.", "ωB97M-V": 0.11, "PBE0-D3(BJ)": 0.1, "r²SCAN-D4": 0.08, "B2GP-PLYP-D3(BJ)": 0.21}], "agreement": {"margin": 0.05, "all methods": {"on_each_member's_sign": {"agree": 4, "disagree": 0}, "on_each_pair's_order": {"agree": 0, "disagree": 0, "too_close_to_tell": 6}}, "PBE0-D3(BJ) against ωB97M-V": {"on_each_member's_sign": {"agree": 4, "disagree": 0}, "on_each_pair's_order": {"agree": 0, "disagree": 0, "too_close_to_tell": 6}, "mean_difference": -0.0475, "mean_absolute_difference_as_percent_of_the_mean_size": 27.5, "mean_absolute_difference_in_changes_between_members_as_percent_of_their_mean_size": 57.6}, "r²SCAN-D4 against ωB97M-V": {"on_each_member's_sign": {"agree": 4, "disagree": 0}, "on_each_pair's_order": {"agree": 0, "disagree": 0, "too_close_to_tell": 6}, "mean_difference": -0.0925, "mean_absolute_difference_as_percent_of_the_mean_size": 53.6, "mean_absolute_difference_in_changes_between_members_as_percent_of_their_mean_size": 81.8}, "B2GP-PLYP-D3(BJ) against ωB97M-V": {"on_each_member's_sign": {"agree": 4, "disagree": 0}, "on_each_pair's_order": {"agree": 2, "disagree": 0, "too_close_to_tell": 4}, "mean_difference": 0.0975, "mean_absolute_difference_as_percent_of_the_mean_size": 56.5, "mean_absolute_difference_in_changes_between_members_as_percent_of_their_mean_size": 39.4}, "CCSD(T) against ωB97M-V": {"on_each_member's_sign": {"agree": 2, "disagree": 0}, "on_each_pair's_order": {"agree": 0, "disagree": 0, "too_close_to_tell": 1}, "mean_difference": 0.21, "mean_absolute_difference_as_percent_of_the_mean_size": 102.4, "mean_absolute_difference_in_changes_between_members_as_percent_of_their_mean_size": null}}}, {"quantity": "the peak of the total cross section for ionisation by electrons, in Å²", "methods_and_checks": ["The binary-encounter-Bethe (BEB) model, on PySCF's Hartree–Fock orbitals with its threshold moved to DFT's ionisation energy, or on G₀W₀'s levels from ωB97X-D3(BJ). Both have core potentials beyond Ne. On 1 measured peak cross section of a transition metal's compound, BEB on Hartree–Fock's levels is off by 0.30 Å² (2.0%), but that is too few to judge."], "members": [{"member": "Hf(NH2)3", "BEB on Hartree–Fock's levels": 12.8, "BEB on G₀W₀'s levels": 14.7}, {"member": "Hf(NH2)2(NMe2)", "BEB on Hartree–Fock's levels": 18.0, "BEB on G₀W₀'s levels": 20.5}, {"member": "Hf(NH2)(NMe2)2", "BEB on Hartree–Fock's levels": 23.1, "BEB on G₀W₀'s levels": 26.4}, {"member": "Hf(NMe2)3", "BEB on Hartree–Fock's levels": 28.1, "BEB on G₀W₀'s levels": 32.3}], "agreement": {"BEB on G₀W₀'s levels against BEB on Hartree–Fock's levels": {"on_each_member's_sign": {"agree": 4, "disagree": 0}, "on_each_pair's_order": {"agree": 6, "disagree": 0}, "mean_difference": 2.97, "mean_absolute_difference_as_percent_of_the_mean_size": 14.5, "mean_absolute_difference_in_changes_between_members_as_percent_of_their_mean_size": 15.1}}}, {"quantity": "the mean static electronic polarisability, in Å³", "methods_and_checks": ["ωB97M-V without its VV10 term, in PySCF, with all electrons in x2c-TZVPPall and diffuse functions. The polarisability is the electronic part alone, from the dipole in small static fields. The check that follows covers only the members that are marked as within it. On 16 measured polarisabilities (of hydrides, halides, three metallocenes and OsO4), ωB97M-V is off by a mean of 0.31 Å³ (3.6%), which passes the limit of 6% that was set beforehand, as do its trends."], "members": [{"member": "Hf(NH2)3", "ωB97M-V": 12.5}, {"member": "Hf(NH2)2(NMe2)", "ωB97M-V": 16.4}, {"member": "Hf(NH2)(NMe2)2", "ωB97M-V": 20.2}, {"member": "Hf(NMe2)3", "ωB97M-V": 24.3}]}]}